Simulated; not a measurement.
{"formula": "Rb3Cu8Se6", "space_group": "C2/m", "property": "relaxed structure and formation energy", "method": {"name": "r²SCAN", "program": "dft", "known_error": "On compounds other than oxides and halides in our tests, it missed measured formation enthalpies by 0.06 eV per atom and volumes by 1.6% on average. Its competing phases and elements may have used any of our builds. Put on one zero, their energies agreed within 0.13 meV per atom in nine of ten, but about one magnetic run in fifty ended in another state."}, "notes": ["The hull is built from a list of measured and predicted phases of these elements, in the same method. Most of those were relaxed by a learned potential and then loosely by DFT, which in a few left the potential's cell as it was.", "In our tests the cohesive energies of 22 transition metals missed by 0.4 eV per atom on average, and a compound carries its elements' errors in proportion.", "The states at the Fermi level are averaged over about 0.1 eV.", "A label such as Rb1 counts that element's sites, in the structure's order.", "The formation energy is relative to bcc Rb, fcc Cu and trigonal Se.", "Our list of phases has no other structure of this formula, so none was compared."], "values": {"formation_energy_eV_per_atom": -0.557, "energy_above_hull_meV_per_atom": 17, "cohesive_energy_eV_per_atom": 3.41, "band_gap_eV": 0.0, "states_at_fermi_level_per_eV_per_atom": 0.32, "unenhanced_sommerfeld_coefficient_mJ_per_K2_per_mol_of_atoms": 0.76, "density_g_per_cm3": 5.69, "volume_Å3_per_atom": 21.24, "magnetic_order": "none", "dimensions_of_bonding": 3, "is_polar": false, "nearest_neighbours_Å": {"Cu–Se": 2.36, "Rb–Se": 3.43}, "neighbours": {"Rb1": "8 Se (4 at 3.49 and 4 at 3.55 Å) [RbSe₈ cube]", "Rb2": "7 Se (4 at 3.43, 2 at 3.46 and 1 at 3.81 Å)", "Cu1": "3 Se (2 at 2.44 and 1 at 2.46 Å) and 7 Cu at 2.64 to 2.87 Å", "Cu2": "4 Se (2 at 2.47, 1 at 2.49 and 1 at 2.56 Å) and 4 Cu (2 at 2.71 and 2 at 3.00 Å) [CuSe₄ tetrahedron, angles 106 to 115°]", "Cu3": "4 Se (1 at 2.36, 1 at 2.48 and 2 at 2.71 Å) and 5 Cu (1 at 2.46, 2 at 2.71 and 2 at 2.72 Å) [CuSe₄ tetrahedron, uneven bonds, angles 95 to 115°]", "Cu4": "3 Se (1 at 2.36 and 2 at 2.54 Å) and 6 Cu at 2.46 to 2.87 Å [1 more Se at 3.12 Å]", "Se1": "6 Cu at 2.46 to 2.71 Å and 3 Rb (2 at 3.43 and 1 at 3.81 Å)", "Se2 and Se3": "4 Cu at 2.36 to 2.49 Å and 4 Rb at 3.43 to 3.55 Å"}, "shortest_distances_of_other_pairs_Å": {"Rb–Cu": 3.84, "Rb–Rb": 3.96}, "lowest_mixture_of_other_formulas": [{"formula": "RbCu2Se2", "space_group": "I4/mmm", "share_of_atoms": 0.882, "formation_energy_eV_per_atom": -0.65, "structure_is_by_analogy": true}, {"formula": "Cu", "share_of_atoms": 0.118}], "energy_above_that_mixture_meV_per_atom": 17}, "measured": ["Measured at an unlisted temperature: a = 18.458 Å, b = 4.010 Å, c = 10.212 Å and β = 104.44° (Schils and Bronger, Zeitschrift für anorganische und allgemeine Chemie 456, 187, 1979; COD 1528019). The relaxed volume is 1.3% smaller. In the measured cell, the relaxed fractional coordinates put every atom within 0.16 Å of its measured place.", "Measured: band gap 0 eV (metallic, no gap).", "Measured: volume 21.53 Å³/atom (diffraction)."], "structure": {"cell": {"a": 18.469, "b": 3.989, "c": 10.248, "beta": 106.89}, "sites": [["Rb", "2a", 0, 0, 0], ["Rb", "4i", 0.1903, 0, 0.303], ["Cu", "4i", 0.0181, 0, 0.6357], ["Cu", "4i", 0.1975, 0, 0.9109], ["Cu", "4i", 0.3954, 0, 0.2177], ["Cu", "4i", 0.4232, 0, 0.4677], ["Se", "4i", 0.1531, 0, 0.6501], ["Se", "4i", 0.3383, 0, 0.9795], ["Se", "4i", 0.4642, 0, 0.7082]], "relaxed_in": "r²SCAN", "before_relaxation": {"source": "a measured one from the Crystallography Open Database", "space_group": "C2/m", "cell": {"a": 18.458, "b": 4.01, "c": 10.212, "beta": 104.44}, "sites": [["Rb", "2a", 0, 0, 0], ["Rb", "4i", 0.1872, 0, 0.3057], ["Cu", "4i", 0.0226, 0, 0.6462], ["Cu", "4i", 0.2031, 0, 0.9255], ["Cu", "4i", 0.3871, 0, 0.217], ["Cu", "4i", 0.4189, 0, 0.4686], ["Se", "4i", 0.1561, 0, 0.6446], ["Se", "4i", 0.3422, 0, 0.9799], ["Se", "4i", 0.4672, 0, 0.7056]]}}, "notes_on_the_results": {"notes": ["DFT reaches this structure both by itself and after a learned potential has taken the relaxation's first steps. No distortion of lower symmetry was looked for, except any that an order of spins or orbitals brings, so the crystal may be unstable against one.", "Through its 3 to 4 Se, each Cu shares edges with 1 to 5 Cu, and corners with 6 to 11 Cu (Cu–Se–Cu 64 to 127°). That count leaves out Rb.", "The relaxed crystal is itself among the listed phases, one from the Materials Project, and the Materials Project or the COD lists a sample in its space group.", "No lower state came from starting with parallel spins."]}, "run_times": {"relaxation_and_ground_state": ["r²SCAN single point, 2 runs (17 atoms, 24 k-points, spin-polarised): 28 to 30 s each on 4 vCPUs (AMD EPYC).", "r²SCAN single point, 4 runs (17 atoms): from 6 s (108 k-points, light settings) to 23 s (300 k-points) on 16 vCPUs (AMD EPYC), summing to 65 s.", "r²SCAN relaxation, 2 runs (17 atoms): 19 s (60 k-points, 6 steps) and 36 s (120 k-points, 5 steps) on 16 vCPUs (AMD EPYC).", "r²SCAN single point with band energies (17 atoms, 144 k-points, bands at 204 k-points): 37 s on 16 vCPUs (AMD EPYC).", "Together these used 46 vCPU-minutes."]}}